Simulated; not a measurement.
{"formula": "MgIn8Sn2", "space_group": "P4/mmm", "property": "plasma frequency and Fermi velocity", "method": {"name": "r²SCAN", "program": "The DFT code and BoltzTraP2 26.3.1", "known_error": "In our tests on 28 metals, its plasma frequencies missed the measured ones by 13% in the median and were mostly too high, most of all in the magnets Fe and FeSn, at 1.7 and 2.6 times the measured."}, "notes": ["BoltzTraP2 interpolated the bands from 3078 irreducible k-points. The sums over the Fermi surface are at 300 K, without spin–orbit coupling. The plasma frequency is Drude's, unscreened. All electrons are taken to have one mean free path λ, which isn't calculated. Correlations that make electrons heavier are left out.", "The remaining notes are on the crystal's structure and ground state.", "r²SCAN puts grey tin, the reference for Sn, about 0.1 eV per atom too far below white tin, the metal (against the real difference in Mehl et al., arXiv:2010.07168). So a metal's formation energy can be about 0.1 eV too high for each Sn atom, as our fit to measured intermetallics also finds, with a wide scatter. That changes its energy above the hull only where elemental Sn is a competing phase."], "structure": {"cell": {"a": 5.244, "c": 10.822}, "sites": [["Mg", "1a", 0, 0, 0], ["In", "2e", 0, 0.5, 0.5], ["In", "2h", 0.5, 0.5, 0.3194], ["In", "4i", 0, 0.5, 0.1437], ["Sn", "2g", 0, 0, 0.3094]], "relaxed_in": "r²SCAN", "starting_structure": "a calculated one from the Alexandria database"}, "values": {"plasma_frequency_eV": 6.12, "rms_fermi_velocity_1e5_m_per_s": 9.5, "resistivity_times_mean_free_path_1e-16_ohm_m2": 13.4, "lowest_plasma_frequency_eV": 5.82, "highest_plasma_frequency_eV": 6.27, "resistivity_times_mean_free_path_along_best_axis_1e-16_ohm_m2": 12.8, "resistivity_times_mean_free_path_along_worst_axis_1e-16_ohm_m2": 14.8}, "ground_state": {"method": "r²SCAN", "program": "dft", "energy_above_hull_meV_per_atom": 109, "magnetic_order": "none"}, "notes_on_the_results": {"notes": ["The plasma frequency is 6.27 eV in the ab plane and 5.82 along c, with a root mean square of 6.12. On their own k-mesh, these sums have 0.43 states per eV and atom at the Fermi level.", "The resistivity times λ is 12.8 × 10⁻¹⁶ Ω m² in the ab plane and 14.8 along c, with a harmonic mean of 13.4."]}, "run_times": {"this_property": ["r²SCAN single point with band energies (11 atoms, 144 k-points, bands at 40 k-points): 16 s on 4 vCPUs (Intel Xeon).", "r²SCAN single point with band energies, 11 runs (11 atoms, 144 k-points): from 14 s (bands at 192 k-points) to 60 s (bands at 1,539 k-points) on 16 vCPUs, summing to 5.3 min.", "BoltzTraP2, band interpolation and Boltzmann transport, 6 runs (11 atoms): from 9 s (6 bands, 40 irreducible k-points) to 1.8 min (7 bands, 3,078 irreducible k-points) on 4 vCPUs (AMD EPYC), summing to 3.1 min.", "Together these used 98 vCPU-minutes."]}}